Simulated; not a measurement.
{"formula": "La2CoO5", "space_group": "P1", "property": "band gap and magnetic moments under pressure", "method": {"name": "r²SCAN+U (U = 2.3 eV on Co), from cells of slightly less and more volume with the shape and atoms relaxed, at 0 K", "program": "dft", "known_error": "In our tests of r²SCAN on nine mostly stiff crystals without moments, the gap's dE/d ln V was on average 1.0 eV from the measured one and its dE/dP 7 meV per GPa, though a soft crystal's error per GPa can be many times that, and those tests say nothing of a magnet's slopes."}, "notes": ["The remaining notes are on the crystal's structure and ground state.", "In our tests on oxides, the gap in r²SCAN with a U missed measured ones by 0.5 eV on average, and was about as often too wide as too narrow.", "r²SCAN+U can choose the wrong magnetic order, or give one to a crystal that really has none."], "caution": "Some of these results are doubtful; see the notes after them.", "structure": {"cell": {"a": 4.068, "b": 10.886, "c": 11.041, "alpha": 90.03, "beta": 90.58, "gamma": 90.44}, "sites": [["La", "1a", 0, 0, 0], ["La", "1a", -0.0032, 0.5627, 0.2787], ["La", "1a", 0.0072, 0.063, 0.6483], ["La", "1a", 0.4865, 0.29, 0.1481], ["La", "1a", 0.5008, 0.8532, 0.4268], ["La", "1a", 0.5015, 0.79, 0.7785], ["La", "1a", 0.5062, 0.3529, 0.5001], ["La", "1a", 0.9888, 0.5, 0.9266], ["Co", "1a", 0.4422, 0.7173, 0.0768], ["Co", "1a", 0.5538, 0.2176, 0.8501], ["Co", "1a", 0.9446, 0.6356, 0.5766], ["Co", "1a", 0.9481, 0.1359, 0.3498], ["O", "1a", 0.0055, 0.902, 0.8087], ["O", "1a", 0.0066, 0.9811, 0.4148], ["O", "1a", 0.0057, 0.2209, 0.4881], ["O", "1a", 0.0102, 0.4814, 0.5123], ["O", "1a", 0.0184, 0.6646, 0.0823], ["O", "1a", 0.4805, 0.3713, 0.9139], ["O", "1a", 0.4898, 0.7225, 0.2344], ["O", "1a", 0.4913, 0.6322, 0.9385], ["O", "1a", 0.4941, 0.4504, 0.3086], ["O", "1a", 0.499, 0.1324, 0.9881], ["O", "1a", 0.5029, 0.9509, 0.6183], ["O", "1a", 0.5069, 0.2235, 0.6925], ["O", "1a", 0.5076, 0.8718, 0.0124], ["O", "1a", 0.523, 0.6886, 0.582], ["O", "1a", 0.5241, 0.1878, 0.3443], ["O", "1a", 0.9731, 0.1639, 0.8445], ["O", "1a", 0.9897, 0.6299, 0.7342], ["O", "1a", 0.9866, 0.4022, 0.1179], ["O", "1a", 0.9898, 0.1304, 0.1924], ["O", "1a", 0.9977, 0.7207, 0.4385]], "relaxed_in": "r²SCAN+U (U = 2.3 eV on Co)", "starting_structure": "a calculated one from the Alexandria database"}, "values": {"gap_slope_with_pressure_meV_per_GPa": null, "gap_slope_with_log_volume_eV": null, "least_direct_gap_slope_with_log_volume_eV": 4.05, "log_moment_slope_with_log_volume": 0.0, "hydrostatic_bulk_modulus_GPa": 92.3}, "ground_state": {"method": "r²SCAN+U", "program": "dft", "energy_above_hull_meV_per_atom": 92, "band_gap_eV": 0.64, "magnetic_order": "antiferromagnetic", "kind_of_order_is_decided_in_this_method": false}, "notes_on_the_results": {"notes": ["With 2% less and more volume (steps of 0.02 in ln V), and the shape and atoms relaxed, in the same magnetic order, the pressure changes by +1.94 and −1.76 GPa, which is a bulk modulus of 92.3 GPa. Each 1% of volume changes a by 0.39%, b by 0.32% and c by 0.28%, and the angles too.", "The r²SCAN+U gap changes by −109 meV when squeezed and by +90 meV when stretched. Those make no single slope, as the top of the valence bands moves to another k-point when stretched. The squeezed side alone gives a dE/d ln V of 5.46 eV and the stretched side 4.49, and neither counts as a result.", "The least direct gap changes by −78 meV when squeezed and by +84 meV when stretched, so its dE/d ln V is 4.05 eV and its dE/dP is −43.8 meV per GPa.", "The integral of the spin density's size, which is 0.41 μB per atom, changes by −0.15% when squeezed and by −0.16% when stretched, so d ln m/d ln V is 0.00.", "The remaining notes are on the crystal's structure and ground state.", "Started from a learned potential's guess instead, DFT relaxes the crystal into another form, with space group P1 and 15.28 Å³ per atom, which is 4 meV per atom lower.", "The magnetic order is undecided, since the lowest states are too close to rank with confidence."]}, "run_times": {"this_property": ["r²SCAN+U relaxation in a fixed cell, 9 runs (64 atoms, 48 k-points, spin-polarised): from 5.3 min (4 steps) to 17 min (6 steps) on 16 vCPUs, summing to 1.7 h.", "r²SCAN+U single point with band energies, 3 runs (64 atoms, 48 k-points, spin-polarised): from 2.8 min to 4.9 min (both of those: bands at 28 k-points) on 16 vCPUs, summing to 11 min.", "Together these used 30 vCPU-hours."]}}